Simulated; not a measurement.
{"formula": "BaNdFe2O5", "space_group": "P4/mmm", "property": "lattice thermal conductivity", "of": {"temperature_K": 300}, "method": {"name": "harmonic phonons by finite displacements in r²SCAN+U", "program": "Our DFT code for the forces and phonopy 4.13 for the interpolation, with our own scripts for the force constants and sums", "known_error": "In our tests of r²SCAN, 11 of 136 crystals with a measured structure had an imaginary mode, and in 7 crystals whose lowest mode was at 20i to 73i cm⁻¹, VASP's lay within 9 cm⁻¹ of it."}, "notes": ["Our tests of these vibrations against measurement had no crystal with a partly filled 4f shell in the core.", "The remaining notes are on the crystal's structure and ground state.", "A real form can lie above another if it is made at high pressure or temperature. DFT can also misrank two forms, as r²SCAN puts rutile above anatase, and hcp Co above bcc.", "Nd is calculated as trivalent, with its 4f electrons held in the core, so their moment and levels are left out. Its PAW file is pslibrary's, regenerated with an added f projector that was set by agreement with VASP.", "In our tests on oxides, the gap in r²SCAN with a U missed measured ones by 0.5 eV on average, and was about as often too wide as too narrow.", "r²SCAN+U can choose the wrong magnetic order, or give one to a crystal that really has none."], "caution": "Some of these results are doubtful; see the notes after them.", "values": {"conductivity_W_per_m_K": null}, "structure": {"cell": {"a": 3.974, "c": 7.585}, "sites": [["Ba", "1a", 0, 0, 0], ["Nd", "1b", 0, 0, 0.5], ["Fe", "2h", 0.5, 0.5, 0.2646], ["O", "1c", 0.5, 0.5, 0], ["O", "4i", 0, 0.5, 0.3014]], "relaxed_in": "r²SCAN+U (U = 2.5 eV on Fe)", "starting_structure": "a measured one from the Crystallography Open Database"}, "ground_state": {"method": "r²SCAN+U", "program": "our DFT code", "energy_above_hull_meV_per_atom": 18, "magnetic_order_without_4f_moments": "antiferromagnetic"}, "notes_on_the_results": {"notes": ["No conductivity was calculated, since the Boltzmann equation needs every phonon to be real.", "There are imaginary modes at 3 of the 6 wavevectors that were calculated. The lowest calculated mode is 435i cm⁻¹ at M. It has 68% of its kinetic energy on O and 32% on Fe, and moves the atoms mostly along c. O moves furthest. So the crystal, as calculated, would distort at 0 K.", "In a magnet with a gap, an imaginary mode of over half the spectrum's highest frequency may mean that the electrons' calculated state is itself unstable, or nearly so, to another order of charges or orbitals. Its size may then be far off, and it needn't show that the real crystal distorts.", "The remaining notes are on the crystal's structure and ground state.", "Another structure of this formula, one from the Materials Project in space group Pmma, lies 7 meV per atom below the crystal.", "The lowest calculated mixture of competing phases rests on the fitted energy of Fe, with which that metal's compounds are usually off by 0.1 eV for each of its atoms, and seldom by over 0.3. Alloys and other metal-rich compounds of Fe are left out in r²SCAN+U, and one of them might lower the mixture."]}, "run_times": {"this_property": ["Our DFT code, r²SCAN+U single point, 31 runs (spin-polarised): from 17 s (18 atoms, 256 k-points) to 3.2 min (36 atoms, 128 k-points) on 16 vCPUs (AMD EPYC), summing to 57 min.", "Our DFT code, PBEsol+U single point, 3 runs (18 atoms, spin-polarised): from 11 s (36 k-points) to 27 s (256 k-points) on 4 vCPUs (AMD EPYC), summing to 60 s.", "Our DFT code, PBEsol+U relaxation (18 atoms, 75 k-points, spin-polarised, 7 steps): 27 s on 16 vCPUs (AMD EPYC).", "Our DFT code, PBEsol+U single point with band energies, 2 runs (18 atoms, 200 k-points, spin-polarised): 11 s (bands at 25 k-points) and 16 s (bands at 61 k-points) on 16 vCPUs (AMD EPYC).", "Our DFT code, PBEsol+U DFPT permittivity and Born charges with their ground state (18 atoms, 200 k-points, 800-point k-mesh for the field's response in a reduced basis, spin-polarised): 6.8 min on 16 vCPUs (AMD EPYC).", "phonopy, phonon spectrum and thermal properties from given force constants (9 atoms): 2 s on 4 vCPUs (AMD EPYC).", "phonopy, phonon density of states from given force constants (9 atoms): 2 s on 4 vCPUs (AMD EPYC).", "Together these used 17 vCPU-hours."]}}